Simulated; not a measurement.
{"formula": "Ga5Al6", "space_group": "C2/m", "property": "plasma frequency and Fermi velocity", "method": {"name": "r²SCAN", "program": "The DFT code and BoltzTraP2 26.3.1", "known_error": "In our tests on 28 metals, its plasma frequencies missed the measured ones by 13% in the median and were mostly too high, most of all in the magnets Fe and FeSn, at 1.7 and 2.6 times the measured."}, "notes": ["BoltzTraP2 interpolated the bands from 13753 irreducible k-points. The sums over the Fermi surface are at 300 K, without spin–orbit coupling. The plasma frequency is Drude's, unscreened. All electrons are taken to have one mean free path λ, which isn't calculated. Correlations that make electrons heavier are left out."], "structure": {"cell": {"a": 7.932, "b": 10.348, "c": 4.912, "beta": 109.56}, "sites": [["Ga", "2a", 0, 0, 0], ["Ga", "4g", 0, 0.2858, 0], ["Ga", "4h", 0, 0.1448, 0.5], ["Al", "4i", 0.2975, 0, 0.8291], ["Al", "8j", 0.1971, 0.3639, 0.6554]], "relaxed_in": "r²SCAN", "starting_structure": "a calculated one from the Alexandria database"}, "values": {"plasma_frequency_eV": 9.05, "rms_fermi_velocity_1e5_m_per_s": 12.1, "resistivity_times_mean_free_path_1e-16_ohm_m2": 7.68, "lowest_plasma_frequency_eV": 8.26, "highest_plasma_frequency_eV": 9.44, "resistivity_times_mean_free_path_along_best_axis_1e-16_ohm_m2": 7.12, "resistivity_times_mean_free_path_along_worst_axis_1e-16_ohm_m2": 9.07}, "ground_state": {"method": "r²SCAN", "program": "dft", "energy_above_hull_meV_per_atom": 135, "magnetic_order": "none"}, "notes_on_the_results": {"notes": ["The plasma frequency is 9.44 eV along c, 9.41 along b and 8.26 normal to the bc plane, with a root mean square of 9.05. On their own k-mesh, these sums have 0.37 states per eV and atom at the Fermi level.", "The resistivity times λ is 7.12 × 10⁻¹⁶ Ω m² along b, 7.15 at 3° from c and 9.07 at 3° from the normal to the bc plane, with a harmonic mean of 7.68."]}, "run_times": {"this_property": ["r²SCAN single point with band energies, 21 runs (11 atoms, 240 k-points): from 12 s (bands at 320 k-points) to 53 s (bands at 1,965 k-points) on 16 vCPUs, summing to 11 min.", "BoltzTraP2, band interpolation and Boltzmann transport, 4 runs (11 atoms, 8 bands): from 14 s (831 irreducible k-points) to 41 s (2,314 irreducible k-points) on 4 vCPUs (AMD EPYC), summing to 88 s.", "BoltzTraP2, band interpolation and Boltzmann transport, 2 runs (11 atoms, 8 bands): 1.7 min (6,684 irreducible k-points) and 10 min (13,753 irreducible k-points) on 32 vCPUs.", "Together these used 9.4 vCPU-hours."]}}